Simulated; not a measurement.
{"formula": "BaMgP", "space_group": "P4/nmm", "property": "relaxed structure and formation energy", "method": {"name": "r²SCAN+rVV10", "program": "dft", "known_error": "On layered crystals in our tests, it missed measured formation enthalpies by 0.08 eV per atom and volumes by 1.9% on average. Its competing phases and elements may have used any of our builds. Put on one zero, their energies agreed within 0.13 meV per atom in nine of ten, but about one magnetic run in fifty ended in another state."}, "notes": ["A learned potential took the relaxation's first steps, and DFT finished it. No distortion of lower symmetry was looked for, except any that an order of spins or orbitals brings, so the crystal may be unstable against one.", "The states at the Fermi level are averaged over about 0.1 eV.", "The formation energy is relative to bcc Ba, hcp Mg and black P (measured enthalpies usually start from red P or else from white P, which lies higher)."], "structure": {"origin_choice": 2, "cell": {"a": 4.233, "c": 10.296}, "sites": [["Ba", "2c", 0.25, 0.25, 0.3078], ["Mg", "2a", 0.75, 0.25, 0], ["P", "2c", 0.25, 0.25, 0.8548]], "relaxed_in": "r²SCAN+rVV10", "before_relaxation": {"source": "a calculated one from the Alexandria database", "space_group": "P4/nmm", "origin_choice": 2, "cell": {"a": 4.272, "c": 10.301}, "sites": [["Ba", "2c", 0.25, 0.25, 0.3067], ["Mg", "2a", 0.75, 0.25, 0], ["P", "2c", 0.25, 0.25, 0.8533]]}}, "values": {"formation_energy_eV_per_atom": -0.925, "cohesive_energy_eV_per_atom": 3.45, "band_gap_eV": 0.0, "states_at_fermi_level_per_eV_per_atom": 0.31, "unenhanced_sommerfeld_coefficient_mJ_per_K2_per_mol_of_atoms": 0.74, "density_g_per_cm3": 3.47, "volume_Å3_per_atom": 30.75, "magnetic_order": "antiferromagnetic", "kind_of_order_is_decided_in_this_method": true, "net_moment_μB_per_formula_unit": 0.0, "dimensions_of_bonding": 2, "is_polar": false, "nearest_neighbours_Å": {"Mg–P": 2.59, "Ba–P": 3.43}, "neighbours": {"Ba": "4 P at 3.43 Å [BaP₄, all to one side, with angles of 76 and 122°]", "Mg": "4 P at 2.59 Å [MgP₄ tetrahedron]", "P": "4 Mg at 2.59 Å and 4 Ba at 3.43 Å [PMg₄Ba₄ square antiprism]"}, "shortest_distances_of_other_pairs_Å": {"Mg–Mg": 2.99, "Ba–Mg": 3.81}, "energy_above_hull_meV_per_atom": null}, "notes_on_the_results": {"notes": ["The energy above the hull has no value, since the competing phases weren't searched for spins that no one atom holds, which could lower them too. Nor were the elements, so the formation energy may be too low. The crystal's state without spin lies at least 96 meV per atom above the hull, by our list of measured and predicted phases in the same method, and perhaps much more.", "Through its 4 P, Ba shares edges with 4 Ba and 4 Mg, and corners with 4 Ba (Ba–P–Ba 122°) and 8 Mg. Through its 4 P, Mg shares edges with 4 Ba and 4 Mg, and corners with 8 Ba and 4 Mg (Mg–P–Mg 110°).", "The strongest bonds, judged by their lengths, form layers, and the shortest contact between those is Ba–Ba at 4.96 Å.", "The spin density's absolute value adds up to 0.36 μB per formula unit, and the moments within atomic spheres, without their signs, to 0.03. Before it's relaxed, this state lies 4.9 meV per atom below the one without spin, and 5.0 on a finer k-mesh. DFT often gives a metal weak moments that the real one lacks, so this one's may not be real."]}, "run_times": {"relaxation_and_ground_state": ["The learned potential PET-MAD, first guess at the structure, which DFT may not use (6 atoms): 11 s on 4 vCPUs (Intel Xeon).", "r²SCAN+rVV10 single point, 8 runs: from 6 s (6 atoms, 64 k-points, spin-polarised) to 24 s (6 atoms, 196 k-points, spin-polarised, light settings) on 4 vCPUs (AMD EPYC), summing to 1.7 min.", "r²SCAN+rVV10 single point, 2 runs (12 atoms, 108 k-points, spin-polarised, light settings): 10 to 11 s each on 16 vCPUs (AMD EPYC).", "r²SCAN+rVV10 relaxation (6 atoms, 196 k-points, 6 steps): 19 s on 4 vCPUs (AMD EPYC).", "r²SCAN+rVV10 relaxation (6 atoms, 486 k-points, 5 steps): 11 s on 16 vCPUs (AMD EPYC).", "r²SCAN+rVV10 single point, 23 runs: from 14 s (6 atoms, 128 k-points, light settings) to 2.8 min (6 atoms, 1,152 k-points, spin-polarised) on 4 vCPUs (Intel Xeon), summing to 25 min.", "r²SCAN+rVV10 relaxation (6 atoms, 576 k-points, spin-polarised, 5 steps): 5.5 min on 4 vCPUs (Intel Xeon).", "r²SCAN+rVV10 single point with band energies (6 atoms, 576 k-points, bands at 126 k-points, spin-polarised): 2.5 min on 4 vCPUs (Intel Xeon).", "Together these used 2.5 vCPU-hours."]}}